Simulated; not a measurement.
{"material": "amorphous Si₅₄Al₄₆ oxynitride with 26% N", "family": "silicate glasses and oxynitrides", "design": {"base": "Al", "second": "Si", "second_percent": 54, "third": null, "third_percent": 0, "fourth": null, "fourth_percent": 0, "nitrogen": 26}, "nominal_atomic_percent": {"Al": 17.92, "N": 15.87, "O": 45.17, "Si": 21.04}, "method": "One cell of this glass, which learned potentials quenched from the melt and DFT then relaxed. One cell's values scatter about the glass's. Springs kept the hot anions from pairing. So fast a quench leaves more disorder than a real glass has, and the composition may really crystallise or unmix. VASP then calculated the cells in r²SCAN+rVV10 at one k-point, without spin. A cell counts as relaxed if no force is over 0.15 eV/Å. A learned potential proposes how the ions follow a strain or a field, and directions in which it slides are pinned. That can leave one cell's modulus a fifth too high. The moduli are Voigt's averages, an upper bound. Neighbours are counted within 1.32 times the cation's usual distance to its three nearest anions, and their means are over the cations. The mean bond length averages each kind of bond's median. The formation energy is from the elements' crystals and molecules, whose runs had their own cutoff and k-meshes, with no correction. The electrons' responses are plain r²SCAN's. The spectrum is of independent electrons on a finer mesh, with the empty bands raised by HSE06's shift. Tauc's line is fitted where α is 30,000 to 200,000 per cm, and no gap is given where it ends well below the cells' lowest transitions. The index is at 633 nm, from ε∞ in a finite field, with that spectrum's dispersion.", "check_against_measurements": {"summary": "Against measurements on dense films and bulk glasses of oxides and oxynitrides, this method's mean error, and its root-mean-square error in a change, were: density 1% low and 5% (45 cases); Young's modulus 18% low and 21% (29 cases); index 1% high and 3% (34 cases); dielectric constant κ 3% low and 37% (76 cases); Tauc gap 13% low and 23% (31 cases, and 1 with no value). Over amorphous materials of all sorts, they were 1% high and 2% for 50 bond lengths, and 1% high and 13% for 53 coordination numbers. No formation energy or thermal conductivity was compared.", "properties": {"density": {"bar": "met", "least_change_taken_as_resolved": "12%"}, "Young's modulus": {"bar": "missed, with an error in a change of 21% (23% among films), against a bar of 11% and 64% for predicting no change", "least_change_taken_as_resolved": "26%"}, "refractive index": {"bar": "missed, with an error in a change of 4.1% among films, against a bar of 3.5% and 19% for predicting no change", "least_change_taken_as_resolved": "7%"}, "dielectric constant κ": {"bar": "missed, with an error in a change of 37% (45% among films), against a bar of 15% and 90% for predicting no change", "least_change_taken_as_resolved": "57%"}, "Tauc gap": {"bar": "missed, with an error in a change of 23%, against a bar of 9% and 39% for predicting no change", "least_change_taken_as_resolved": "26%"}, "mean bond length": {"bar": "missed, with an error in a change of 2.7% among films, against a bar of 2% and 22% for predicting no change", "least_change_taken_as_resolved": "4%"}, "mean coordination number": {"bar": "missed, with an error in a change of 13% (15% among films), against a bar of 10% and 69% for predicting no change", "least_change_taken_as_resolved": "17%"}}}, "atoms_in_the_cell": {"Al": 18, "N": 16, "O": 45, "Si": 21}, "density_g_per_cm3": 2.73, "youngs_modulus_gpa": 131.468, "mean_coordination": 4.077, "mean_bond_length_angstrom": 1.736, "formation_energy_ev_per_atom": -2.487, "bulk_modulus_gpa": 93.434, "shear_modulus_gpa": 51.944, "failures": [], "structure_from_the_learned_potential": {"cubic_cell_side_angstrom": 10.726, "positions_angstrom": {"Al": [[0.486, 5.482, 8.111], [9.304, 6.795, 9.548], [3.167, 1.232, 7.534], [5.938, 0.139, 8.201], [8.122, 4.128, 8.026], [5.068, 5.243, 1.702], [4.6, 2.264, 5.386], [2.782, 4.362, 7.48], [7.12, 8.323, 8.02], [9.586, 5.073, 3.724], [5.328, 4.063, 7.793], [9.593, 2.064, 10.06], [1.754, 3.562, 10.326], [6.973, 8.806, 5.366], [4.661, 9.96, 5.558], [9.011, 6.288, 6.184], [1.16, 10.62, 6.48], [6.613, 4.741, 5.142]], "N": [[6.219, 6.517, 2.463], [9.606, 0.189, 10.178], [3.033, 2.391, 4.428], [7.817, 6.496, 10.695], [1.307, 1.288, 7.598], [1.994, 4.91, 9.159], [7.807, 9.911, 4.244], [5.898, 7.192, 8.675], [4.212, 5.446, 7.522], [4.028, 2.869, 7.097], [4.272, 0.437, 8.752], [6.583, 4.328, 9.285], [9.299, 5.635, 7.948], [9.281, 2.598, 7.848], [3.09, 0.079, 5.949], [5.632, 0.751, 5.076]], "O": [[0.762, 4.223, 0.882], [4.63, 1.986, 2.375], [7.875, 7.664, 6.366], [7.26, 1.621, 3.01], [2.78, 10.661, 3.187], [1.896, 2.37, 2.135], [3.741, 6.87, 3.142], [0.798, 0.513, 4.864], [8.191, 2.82, 10.63], [3.099, 7.391, 9.226], [5.599, 6.114, 5.007], [8.259, 1.547, 5.463], [10.332, 1.921, 1.138], [8.241, 8.279, 2.069], [6.806, 4.144, 6.776], [0.928, 3.942, 7.111], [2.448, 6.317, 0.787], [6.088, 9.484, 6.842], [5.665, 1.918, 10.483], [5.827, 3.431, 4.218], [1.097, 7.001, 2.802], [1.057, 9.069, 7.243], [2.86, 8.692, 1.571], [9.033, 10.659, 7.506], [3.738, 0.225, 0.68], [5.38, 8.564, 4.497], [6.902, 1.508, 7.752], [5.05, 5.746, 0.072], [0.353, 2.82, 9.485], [3.737, 4.344, 2.39], [3.111, 2.497, 10.212], [10.472, 3.658, 3.304], [3.659, 8.054, 6.884], [1.445, 6.47, 7.036], [6.321, 3.741, 1.5], [1.792, 8.04, 5.023], [0.379, 6.757, 9.693], [10.13, 8.675, 3.954], [9.501, 10.493, 2.215], [8.895, 5.793, 2.353], [1.146, 10.491, 1.018], [8.33, 5.082, 5.004], [10.368, 6.328, 4.902], [8.92, 8.377, 8.805], [7.141, 9.888, 9.097]], "Si": [[4.26, 7.002, 8.086], [2.01, 7.924, 6.651], [0.512, 7.556, 4.19], [8.357, 1.386, 7.064], [7.205, 0.766, 4.447], [6.341, 6.046, 9.884], [8.901, 9.322, 3.115], [0.321, 2.574, 7.82], [6.042, 2.63, 2.757], [6.659, 3.176, 10.607], [7.769, 6.75, 1.714], [2.043, 6.406, 9.958], [5.247, 7.057, 3.757], [3.29, 2.861, 2.832], [4.149, 1.257, 10.224], [10.359, 0.255, 0.98], [8.815, 10.02, 9.023], [2.354, 0.811, 4.508], [2.542, 7.228, 2.101], [0.446, 3.12, 1.978], [2.64, 10.277, 1.624]]}}, "structure_relaxed_by_dft": {"cubic_cell_side_angstrom": 10.71, "positions_angstrom": {"Al": [[0.491, 5.472, 8.1], [9.298, 6.78, 9.541], [3.151, 1.224, 7.535], [5.927, 0.129, 8.192], [8.108, 4.119, 8.022], [5.05, 5.251, 1.7], [4.588, 2.257, 5.384], [2.778, 4.351, 7.454], [7.117, 8.315, 8.004], [9.577, 5.054, 3.726], [5.315, 4.055, 7.778], [9.581, 2.068, 10.048], [1.749, 3.565, 10.318], [6.959, 8.788, 5.358], [4.638, 9.936, 5.563], [9.009, 6.283, 6.179], [1.138, 10.615, 6.475], [6.608, 4.731, 5.138]], "N": [[6.212, 6.522, 2.447], [9.604, 0.194, 10.154], [3.029, 2.392, 4.422], [7.806, 6.481, 10.678], [1.296, 1.281, 7.615], [2.006, 4.903, 9.139], [7.791, 9.895, 4.233], [5.893, 7.18, 8.655], [4.203, 5.443, 7.493], [4.011, 2.864, 7.09], [4.259, 0.423, 8.743], [6.567, 4.327, 9.267], [9.287, 5.623, 7.944], [9.265, 2.597, 7.821], [3.07, 0.078, 5.948], [5.613, 0.746, 5.069]], "O": [[0.758, 4.227, 0.896], [4.621, 1.986, 2.364], [7.879, 7.662, 6.36], [7.247, 1.618, 2.992], [2.767, 10.646, 3.186], [1.893, 2.358, 2.13], [3.738, 6.832, 3.137], [0.783, 0.534, 4.86], [8.176, 2.817, 10.609], [3.103, 7.389, 9.209], [5.61, 6.117, 5.003], [8.237, 1.551, 5.446], [10.319, 1.922, 1.128], [8.268, 8.253, 2.066], [6.796, 4.128, 6.768], [0.933, 3.94, 7.091], [2.456, 6.294, 0.781], [6.077, 9.467, 6.835], [5.647, 1.92, 10.474], [5.821, 3.432, 4.209], [1.09, 6.979, 2.79], [1.033, 9.058, 7.219], [2.863, 8.667, 1.577], [9.025, 10.639, 7.481], [3.744, 0.214, 0.691], [5.359, 8.559, 4.489], [6.895, 1.499, 7.754], [5.033, 5.74, 0.067], [0.333, 2.861, 9.467], [3.728, 4.342, 2.381], [3.082, 2.474, 10.204], [10.454, 3.628, 3.321], [3.654, 8.058, 6.869], [1.44, 6.466, 7.023], [6.309, 3.748, 1.494], [1.802, 8.03, 5.003], [0.386, 6.747, 9.681], [10.119, 8.662, 3.962], [9.497, 10.489, 2.22], [8.877, 5.754, 2.351], [1.148, 10.464, 1.015], [8.322, 5.08, 5.001], [10.361, 6.311, 4.894], [8.918, 8.359, 8.793], [7.14, 9.873, 9.084]], "Si": [[4.259, 6.995, 8.063], [2.004, 7.919, 6.635], [0.515, 7.541, 4.182], [8.343, 1.384, 7.046], [7.184, 0.762, 4.432], [6.328, 6.042, 9.867], [8.895, 9.314, 3.115], [0.319, 2.576, 7.806], [6.032, 2.633, 2.747], [6.641, 3.18, 10.586], [7.767, 6.733, 1.708], [2.049, 6.398, 9.937], [5.243, 7.052, 3.747], [3.283, 2.858, 2.829], [4.137, 1.245, 10.212], [10.348, 0.257, 0.977], [8.814, 10.004, 9.004], [2.346, 0.816, 4.507], [2.541, 7.201, 2.097], [0.445, 3.112, 1.984], [2.639, 10.252, 1.626]]}}, "run_times": ["melt and quench on the learned potential PET-MAD-S 1.6 (with VASP's single points, to correct its pressure), 6 runs (100 to 103 atoms): 3,263 to 7,128 s each on 4 vCPUs (AMD EPYC, Intel Xeon).", "r²SCAN+rVV10 relaxation in VASP, 6 runs (100 to 103 atoms): 221 to 487 s each on 16 vCPUs (AMD EPYC, Intel Xeon).", "r²SCAN response to a field in VASP, 4 runs (100 to 103 atoms): 627 to 1,031 s each on 16 vCPUs (AMD EPYC, Intel Xeon).", "r²SCAN+rVV10 force constants in VASP, 4 runs (100 to 103 atoms): 520 to 682 s each on 16 vCPUs (AMD EPYC, Intel Xeon).", "r²SCAN+rVV10 elastic constants in VASP, 6 runs (100 to 103 atoms): 631 to 1,048 s each on 16 vCPUs (AMD EPYC, Intel Xeon).", "HSE06 levels in VASP, 4 runs (100 to 103 atoms): 88 to 183 s each on 16 vCPUs (AMD EPYC, Intel Xeon).", "r²SCAN optical spectrum in VASP, 4 runs (100 to 103 atoms): 240 to 565 s each on 16 vCPUs (AMD EPYC, Intel Xeon)."]}